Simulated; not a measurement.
{"formula": "BeSe", "space_group": "F-43m", "property": "an insulator's gap by self-consistent GW, the same whatever the starting functional", "method": {"name": "QSGW, starting from the crystal as relaxed in r²SCAN", "program": "VASP 6.6.1; our DFT code", "as_run": ["QSGW, by VASP on top of our DFT code's G₀W₀, on the structure that r²SCAN relaxed in our DFT code, without spin–orbit coupling or phonons. Starting from HSE06, the levels and orbitals are iterated in both G and the screening."], "by_quantity": ["band gap, least direct gap: QSGW"], "in_general": "Quasiparticle self-consistent GW iterates the levels and orbitals until they reproduce themselves, so it doesn't depend on the starting functional. Its screening lacks the attraction between electrons and holes and is too weak, so its gaps were 0.55 eV wider than measured ones on average over 154 crystals (Großmann and colleagues, 2025). Spin–orbit coupling and phonons, which both narrow gaps, are left out. Our DFT code calculates the first step and VASP the further cycles. Our own scripts extrapolate the first step in plane waves and k-points, add the cycles' change, corrected for their coarse mesh, and interpolate onto denser bands."}, "notes": ["QSGW, by VASP on top of our DFT code's G₀W₀, on the structure that r²SCAN relaxed in our DFT code, without spin–orbit coupling or phonons. Starting from HSE06, the levels and orbitals are iterated in both G and the screening."], "values": {"band_gap_by_QSGW_in_eV": 4.72, "least_direct_gap_by_QSGW_in_eV": 6.48}, "structure": {"cell": {"a": 5.163}, "sites": [["Be", "4a", 0, 0, 0], ["Se", "4c", 0.25, 0.25, 0.25]], "relaxed_in": "r²SCAN", "starting_structure": "a calculated one from the Materials Project"}, "notes_on_the_results": {"notes": ["Band gap by QSGW: 4.72 eV, indirect, from Γ to X. The least direct gap is 6.48 eV, at Γ.", "Between the two edge states HSE06 gives a gap of 3.49 eV, one step of GW from it gives 4.42 and QSGW gives 4.72."], "on_the_method": {"caveats": ["The numerical error is about ±0.09 eV, its largest part from the first step's extrapolations."], "uncertainty_of_the_calculation": {"band gap": "0.09 eV"}}}, "run_times": {"this_calculation": ["Our DFT code, G₀W₀@HSE06 quasiparticle energies with their ground state, 2 runs (2 atoms, 87 bands, 100 eV screening cutoff): 16 s (128 k-points) and 39 s (4×4×4 k-mesh) on 4 vCPUs.", "Our DFT code, G₀W₀@r²SCAN quasiparticle energies with their ground state, 4 runs (2 atoms, 16 k-points): from 2 s (87 bands, 100 eV screening cutoff) to 84 s (1,158 bands, 600 eV screening cutoff) on 4 vCPUs, summing to 3.1 min.", "Our DFT code, r²SCAN single point with band energies (2 atoms, 7×7×7 k-mesh, bands at 9 k-points): 1 s on 4 vCPUs (AMD EPYC)."]}}